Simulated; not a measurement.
{"formula": "Cu2HgSiTe2Se2", "space_group": "C2", "property": "surface energy and band edges", "of": {"face": "(0 0 1)", "terminations": ["half a plane of Hg, with Te at 0.74 Å beneath it as cut", "half a plane of Hg, with Te at 0.73 Å beneath it as cut"]}, "method": {"name": "r²SCAN+rVV10 on a slab, with HSE06 for the band edges that are marked so", "program": "dft", "known_error": "In our tests on ten faces, ionisation energies were on average 0.4 eV off in HSE06 and 0.8 in r²SCAN, and up to 1.1 and 1.7 too low (MgO), and seven faces' affinities 0.3 and 0.4 eV off on average, and up to 0.9 and 1.2; the surface energy is untested."}, "notes": ["The cut leaves half of one plane on each side, and a face that ends in a whole plane can have very different values.", "The cut breaks 5.3 Cu–Te (2.56 Å), 2.7 Hg–Se (2.72 Å) and 2.7 Hg–Te (2.80 Å) bonds per nm², for the two new faces together.", "The slab's two sides differ, so its energy and stress are their means, and any pair of numbers is in the order of the terminations.", "The slab is bare and stoichiometric. A learned potential (PET-OMat) chose its cut and starting positions, from which r²SCAN+rVV10 relaxed it, with its middle held. A reconstruction may have been missed.", "The values leave out spin–orbit coupling.", "The remaining notes are on the crystal's structure and ground state.", "r²SCAN+rVV10 puts Cu's and Ag's filled d levels too high, so such a compound's gap is typically 0.6 to 1.1 eV too narrow, and can close."], "caution": "Some of these results are doubtful; see the notes after them.", "values": {"mean_surface_energy_J_per_m2": 0.49, "ionisation_energy_eV": [4.6, 4.59], "electron_affinity_eV": [4.37, 4.36], "ionisation_energy_hse06_eV": [5.0, 5.0], "electron_affinity_hse06_eV": [4.17, 4.16], "mean_tensile_surface_stress_averaged_over_directions_N_per_m": 0.3, "outer_atoms_move_out_from_slab_middle_A": [{"Hg": -1.11}, {"Hg": -1.18}]}, "structure": {"cell": {"a": 12.661, "b": 5.932, "c": 5.909, "beta": 116.7}, "sites": [["Cu", "4c", 0.2499, 0, 0.2774], ["Hg", "2a", 0, 0.507, 0], ["Si", "2b", 0, 0.0332, 0.5], ["Te", "4c", 0.1391, 0.7859, 0.8607], ["Se", "4c", 0.1297, 0.2366, 0.4011]], "relaxed_in": "r²SCAN+rVV10", "starting_structure": "a calculated one from the Open Quantum Materials Database", "slab": {"atoms": 64, "thickness_A": 21.1, "surface_cell": {"a": 6.99, "b": 10.92, "gamma": 100.3}}}, "ground_state": {"method": "r²SCAN+rVV10", "program": "dft", "energy_above_hull_meV_per_atom": 31, "magnetic_order": "none"}, "notes_on_the_results": {"notes": ["Relaxing moves Hg atoms by up to 1.3 Å, so the values are of a face that has rearranged, and may no longer end as it was cut.", "Another cut of this face gives 0.52 J/m²."]}, "run_times": {"this_property": ["The learned potential PET-OMat, first guess at the structure, which DFT may not use (8 atoms): 18 s on 4 vCPUs (Intel Xeon).", "The learned potential PET-OMat, screening and relaxations of candidate slabs, 3 runs (at most 128 atoms): from 46 s (1 face) to 5.6 min (15 faces) on 16 vCPUs, summing to 7.3 min.", "r²SCAN+rVV10 relaxation in a fixed cell (24 atoms, 16 k-points, cell with vacuum, 6 steps): 2.0 min on 4 vCPUs (Intel Xeon 6975P-C).", "r²SCAN+rVV10 relaxation in a fixed cell, 5 runs (cell with vacuum): from 45 s (32 atoms, 16 k-points, 5 steps) to 3.7 min (64 atoms, 12 k-points, 8 steps) on 16 vCPUs (AMD EPYC), summing to 11 min.", "r²SCAN+rVV10 single point, 4 runs: from 29 s (8 atoms, 175 k-points) to 1.7 min (24 atoms, 25 k-points, cell with vacuum) on 4 vCPUs, summing to 3.5 min.", "r²SCAN+rVV10 single point, 20 runs: from 16 s (16 atoms, 105 k-points) to 4.3 min (64 atoms, 40 k-points, cell with vacuum) on 16 vCPUs (AMD EPYC), summing to 29 min.", "r²SCAN+rVV10 single point, 4 runs: from 34 s (8 atoms, 150 k-points) to 4.1 min (8 atoms, 1,040 k-points) on 4 vCPUs (Intel Xeon), summing to 12 min.", "r²SCAN+rVV10 single point, 2 runs (48 atoms, 15 k-points, cell with vacuum): 78 to 79 s each on 16 vCPUs (AMD EPYC).", "r²SCAN+rVV10 single point with band energies, 4 runs (cell with vacuum): from 68 s (32 atoms, 25 k-points, bands at 28 k-points) to 4.0 min (64 atoms, 15 k-points, bands at 17 k-points) on 16 vCPUs (AMD EPYC), summing to 12 min.", "r²SCAN+rVV10 single point with band energies, 2 runs (8 atoms, bands at 1 k-point): 15 s (75 k-points) and 24 s (5×5×5 k-mesh) on 4 vCPUs (AMD EPYC).", "HSE06 single point with band energies, 2 runs (8 atoms, 75 k-points): 26 s (bands at 1 k-point) and 36 s (bands at 5 k-points) on 16 vCPUs.", "HSE06 single point (8 atoms, 75 k-points): 1.7 min on 16 vCPUs (Intel Xeon).", "HSE06 single point, 4 runs (cell with vacuum): from 67 s (24 atoms, 9 k-points) to 5.7 min (48 atoms, 6 k-points) on 16 vCPUs (AMD EPYC), summing to 17 min.", "r²SCAN+rVV10 relaxation in a fixed cell, 2 runs (48 atoms, cell with vacuum, 7 steps): 1.8 min (8 k-points) and 2.1 min (12 k-points) on 16 vCPUs (AMD EPYC).", "Together these used 24 vCPU-hours.", "These runs were for 6 cuts of its faces together."]}}